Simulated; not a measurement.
{"pair": "Cs–W", "atomic_numbers": [55, 74], "series": ["Short-range repulsion between Cs and another atom", "Short-range repulsion between W and another atom"], "about": "The energy of two neutral atoms as they're pushed together, over that of the separate atoms in the same method. It sets how an ion scatters and slows in plasma etching, sputtering and implantation. Each value is that of the lowest electronic state found with the nuclei at rest. A real collision can be too fast to stay in that state, and can eject electrons, and in a solid the neighbours change the last few eV.", "method": "All-electron calculations in PySCF, spin-unrestricted, with scalar relativity (spin-free X2C), Gaussian nuclei, density fitting and no spin–orbit coupling. The basis is Dyall's uncontracted all-electron triple-zeta one, to which we added even-tempered diffuse functions, and d and f functions in its gaps. It has no counterpoise correction. Of the functionals, r²SCAN is the main one, and only ωB97M-V has a term for dispersion.", "search": "At each distance r²SCAN searched the spins and the numbers of filled σ, π, δ and φ orbitals, in the like double-zeta basis, with real orbitals and the symmetry C2v. It moved one electron at a time, tried the neighbouring distances' configurations and orbitals, and tried opposite spins on the two atoms. The other methods ranked up to twelve of its configurations within 2 eV of its lowest, in that basis. Its own lowest few and each of theirs were then run in the triple-zeta basis, where each method gives its lowest. They all start from r²SCAN's orbitals, so they can miss a state that it puts higher or lacks, as where Hartree–Fock would part the two spins further, or slide into another of the same symmetry. No solution's stability was tested, so one may be a saddle point, and too high. For each free atom, up to eight within 2 eV were run in every method. A d-block atom was also run from every high-spin filling of its s and d orbitals, and of their hybrids. Under about 100 eV, Hartree–Fock then made a like search of its own for the pair, and gives the lower of its two results. MP2 and CCSD(T) weren't run on that search's states.", "correlated_methods": "CCSD(T) is unrestricted MP2 in the triple-zeta basis, plus the difference between CCSD(T) and MP2 in the double-zeta one, without its highest empty orbitals. For the pair it's the lowest over the configurations that are lowest in r²SCAN, ωB97M-V or MP2. A run with an amplitude over 0.6 has broken down, and isn't counted, for the pair or for an atom. CCSD(T) also needs the same Hartree–Fock determinant in both bases. So under 100 eV it isn't given where a jump in the difference between their MP2 correlation energies suggests otherwise, as at about 0.2% of points. MP2 and CCSD(T) correlate the outer 35 of the 129 electrons, and are given only at distances where a gap still lies between those and the rest. In MP2 tests of four heavy pairs that freeze shallow shells, that raised the repulsion by up to 4% at 20 to 110 eV, and by up to 16% at a few eV.", "formulas": "ZBL, Kr–C and Molière aren't calculations of this pair. They're the general screened Coulomb formulas that simulators of sputtering and implantation use, with the last two on Firsov's screening length, as in SDTrimSP's manual (Mutzke et al., report IPP 2019-02).", "numerical_checks": "A sample of 89 pairs was searched again, about twice as widely. Atoms with open d shells are the hardest to search, and there is one such atom in 39 of those pairs, and two in 14. Of the sample's 1845 distances, the second search was over 0.05 eV lower at 5 (at worst by 0.08 eV, for Mg–La at 2.2 Å, or 4% of its energy of 2.11 eV), and the first at 4 (at worst by 0.12 eV, for Br–Zr at 2 Å, or 7.1% of its energy of -1.67 eV). At 24 test geometries of 12 pairs, a much finer grid, exact integrals on the same density, and dropping fewer nearly dependent functions each moved r²SCAN's repulsion by at most 0.004 eV, and at most 0.7%.", "lab_check": "This sort of pair hasn't been checked against measurements, which we have only for pairs of noble gases. Pairs of noble gases missed our check against 26 curves of 14 pairs, which were fitted to the scattering of fast beams between 1954 and 1974, and mostly come from one review (Leonas, Sov. Phys. Usp. 15, 266 (1973)). At the middles of those curves, from 0.4 to 78 eV, r²SCAN's closest approach is off by a mean 5.4% (the mark was 5%, the signed mean is +3.7% and the worst 13%), CCSD(T)'s by 5.4% and the ZBL formula's by 9.7%. In its changes between pairs, of a mean 0.61 Å, r²SCAN is off by 21% (the mark was a third), with the right sign in 219 of the 222 over 0.1 Å.", "doubts": ["All the methods lack spin–orbit coupling, which is strong in W. In rough tests of six pairs with W, Pt, Pb or Bi (smeared r²SCAN without spin, in the double-zeta basis), it raised the repulsion by 8 to 48% at 2 to 5 eV, and moved it by up to 5% near 35 eV, and by at most 0.6% over 200 eV. So the last few eV are probably too low, and the free atom's spin needn't be the real one's.", "Some of these results are doubtful; see the notes after them."], "free_atoms_in_r²SCAN": {"Cs": {"spin": 1, "highest_filled_level_eV": -2.32}, "W": {"spin": 6, "highest_filled_level_eV": -4.3}}, "energies_eV": [{"distance_Å": 0.4, "r²SCAN": 8613.2, "LDA": 8591.8, "PBE0": 8608.1, "ωB97M-V": 8612.6, "Hartree–Fock": 8622.6, "MP2": 8621.3, "CCSD(T)": 8621.8, "ZBL": 9672.3, "Kr–C": 8385.9, "Molière": 10191.3}, {"distance_Å": 0.45, "r²SCAN": 5960.5, "LDA": 5943.2, "PBE0": 5957.4, "ωB97M-V": 5961.0, "Hartree–Fock": 5971.3, "ZBL": 6806.5, "Kr–C": 5824.0, "Molière": 7351.6}, {"distance_Å": 0.5, "r²SCAN": 4271.2, "LDA": 4256.5, "PBE0": 4269.2, "ωB97M-V": 4272.4, "Hartree–Fock": 4283.5, "ZBL": 4900.1, "Kr–C": 4137.1, "Molière": 5382.5}, {"distance_Å": 0.6, "r²SCAN": 2353.5, "LDA": 2341.9, "PBE0": 2353.1, "ωB97M-V": 2355.5, "Hartree–Fock": 2369.1, "ZBL": 2677.3, "Kr–C": 2201.7, "Molière": 2978.6}, {"distance_Å": 0.7, "r²SCAN": 1354.3, "LDA": 1344.9, "PBE0": 1354.8, "ωB97M-V": 1356.5, "Hartree–Fock": 1370.5, "ZBL": 1542.3, "Kr–C": 1235.6, "Molière": 1698.4}, {"distance_Å": 0.8, "r²SCAN": 806.3, "LDA": 798.4, "PBE0": 807.0, "ωB97M-V": 808.0, "Hartree–Fock": 821.7, "MP2": 810.6, "CCSD(T)": 814.0, "ZBL": 924.4, "Kr–C": 719.8, "Molière": 989.1}, {"distance_Å": 0.9, "r²SCAN": 502.0, "LDA": 495.3, "PBE0": 502.7, "ωB97M-V": 503.4, "Hartree–Fock": 515.6, "MP2": 505.0, "CCSD(T)": 507.7, "ZBL": 572.0, "Kr–C": 430.7, "Molière": 585.2}, {"distance_Å": 1.0, "r²SCAN": 322.0, "LDA": 316.1, "PBE0": 322.6, "ωB97M-V": 323.0, "Hartree–Fock": 334.1, "MP2": 324.0, "CCSD(T)": 326.4, "ZBL": 363.6, "Kr–C": 262.8, "Molière": 350.6}, {"distance_Å": 1.1, "r²SCAN": 210.0, "LDA": 204.9, "PBE0": 210.4, "ωB97M-V": 210.7, "Hartree–Fock": 220.6, "MP2": 211.2, "CCSD(T)": 213.3, "ZBL": 236.6, "Kr–C": 162.7, "Molière": 212.2}, {"distance_Å": 1.2, "r²SCAN": 139.5, "LDA": 135.2, "PBE0": 139.9, "ωB97M-V": 140.4, "Hartree–Fock": 148.8, "MP2": 140.2, "CCSD(T)": 142.1, "ZBL": 157.3, "Kr–C": 101.8, "Molière": 129.5}, {"distance_Å": 1.3, "r²SCAN": 93.93, "LDA": 90.13, "PBE0": 94.15, "ωB97M-V": 94.54, "Hartree–Fock": 102.0, "MP2": 94.09, "CCSD(T)": 95.76, "ZBL": 106.6, "Kr–C": 64.29, "Molière": 79.57}, {"distance_Å": 1.4, "r²SCAN": 62.79, "LDA": 59.74, "PBE0": 63.05, "ωB97M-V": 63.36, "Hartree–Fock": 69.85, "MP2": 62.86, "CCSD(T)": 64.23, "ZBL": 73.55, "Kr–C": 40.87, "Molière": 49.19}, {"distance_Å": 1.5, "r²SCAN": 42.13, "LDA": 39.46, "PBE0": 42.34, "ωB97M-V": 42.58, "Hartree–Fock": 48.44, "MP2": 41.95, "CCSD(T)": 43.16, "ZBL": 51.54, "Kr–C": 26.14, "Molière": 30.56}, {"distance_Å": 1.6, "r²SCAN": 28.37, "LDA": 25.92, "PBE0": 28.49, "ωB97M-V": 28.5, "Hartree–Fock": 33.85, "MP2": 28.01, "CCSD(T)": 29.06, "ZBL": 36.62, "Kr–C": 16.8, "Molière": 19.07}, {"distance_Å": 1.8, "r²SCAN": 12.73, "LDA": 10.53, "PBE0": 12.62, "ωB97M-V": 12.55, "Hartree–Fock": 16.62, "MP2": 12.06, "CCSD(T)": 12.84, "ZBL": 19.17, "Kr–C": 7.019, "Molière": 7.514}, {"distance_Å": 2.0, "r²SCAN": 5.523, "LDA": 3.861, "PBE0": 5.526, "ωB97M-V": 5.412, "Hartree–Fock": 8.541, "MP2": 5.173, "CCSD(T)": 5.504, "ZBL": 10.42, "Kr–C": 2.971, "Molière": 2.997}, {"distance_Å": 2.2, "r²SCAN": 2.134, "LDA": 0.892, "PBE0": 2.163, "ωB97M-V": 1.963, "Hartree–Fock": 4.695, "MP2": 2.01, "CCSD(T)": 2.033, "ZBL": 5.831, "Kr–C": 1.27, "Molière": 1.207}, {"distance_Å": 2.4, "r²SCAN": 0.57, "LDA": -0.507, "PBE0": 0.607, "ωB97M-V": 0.319, "Hartree–Fock": 2.745, "MP2": 0.645, "CCSD(T)": 0.417, "ZBL": 3.332, "Kr–C": 0.548, "Molière": 0.49}, {"distance_Å": 2.6, "r²SCAN": -0.234, "LDA": -1.205, "PBE0": -0.214, "ωB97M-V": -0.564, "Hartree–Fock": 1.659, "MP2": -0.08, "CCSD(T)": -0.432, "ZBL": 1.934, "Kr–C": 0.238, "Molière": 0.201}, {"distance_Å": 2.8, "r²SCAN": -0.68, "LDA": -1.585, "PBE0": -0.687, "ωB97M-V": -1.071, "Hartree–Fock": 0.997, "MP2": -0.519, "CCSD(T)": -0.923, "ZBL": 1.135, "Kr–C": 0.104, "Molière": 0.083}], "closest_approach": {"about": "The turning point of a head-on collision with that energy in the centre-of-mass frame, by interpolating each method's energies.", "values": [{"energy_eV": 1, "distance_Å": {"r²SCAN": 2.33, "LDA": 2.189, "PBE0": 2.335, "ωB97M-V": 2.301, "Hartree–Fock": 2.799, "MP2": 2.334, "CCSD(T)": 2.311, "ZBL": 2.848, "Kr–C": 2.257, "Molière": 2.242}, "formulas'_errors_in_%_of_r²SCAN's_distance": {"ZBL": 22.3, "Kr–C": -3.1, "Molière": -3.8}, "of_the_methods_but_Hartree–Fock": {"spread_in_%_of_r²SCAN's_distance": 6.3, "against_ZBL": "all stop the atoms closer together"}}, {"energy_eV": 3, "distance_Å": {"r²SCAN": 2.132, "LDA": 2.044, "PBE0": 2.134, "ωB97M-V": 2.123, "Hartree–Fock": 2.366, "MP2": 2.118, "CCSD(T)": 2.127, "ZBL": 2.438, "Kr–C": 1.998, "Molière": 2.0}, "formulas'_errors_in_%_of_r²SCAN's_distance": {"ZBL": 14.3, "Kr–C": -6.3, "Molière": -6.2}, "of_the_methods_but_Hartree–Fock": {"spread_in_%_of_r²SCAN's_distance": 4.2, "against_ZBL": "all stop the atoms closer together"}}, {"energy_eV": 10, "distance_Å": {"r²SCAN": 1.859, "LDA": 1.811, "PBE0": 1.857, "ωB97M-V": 1.855, "Hartree–Fock": 1.951, "MP2": 1.845, "CCSD(T)": 1.861, "ZBL": 2.014, "Kr–C": 1.718, "Molière": 1.738}, "formulas'_errors_in_%_of_r²SCAN's_distance": {"ZBL": 8.3, "Kr–C": -7.6, "Molière": -6.5}, "of_the_methods_but_Hartree–Fock": {"spread_in_%_of_r²SCAN's_distance": 2.7, "against_ZBL": "all stop the atoms closer together"}}, {"energy_eV": 30, "distance_Å": {"r²SCAN": 1.586, "LDA": 1.566, "PBE0": 1.587, "ωB97M-V": 1.587, "Hartree–Fock": 1.633, "MP2": 1.583, "CCSD(T)": 1.592, "ZBL": 1.66, "Kr–C": 1.469, "Molière": 1.504}, "formulas'_errors_in_%_of_r²SCAN's_distance": {"ZBL": 4.7, "Kr–C": -7.4, "Molière": -5.2}, "of_the_methods_but_Hartree–Fock": {"spread_in_%_of_r²SCAN's_distance": 1.7, "against_ZBL": "all stop the atoms closer together"}}, {"energy_eV": 100, "distance_Å": {"r²SCAN": 1.284, "LDA": 1.274, "PBE0": 1.285, "ωB97M-V": 1.286, "Hartree–Fock": 1.305, "MP2": 1.285, "CCSD(T)": 1.289, "ZBL": 1.317, "Kr–C": 1.204, "Molière": 1.253}, "formulas'_errors_in_%_of_r²SCAN's_distance": {"ZBL": 2.6, "Kr–C": -6.3, "Molière": -2.4}, "of_the_methods_but_Hartree–Fock": {"spread_in_%_of_r²SCAN's_distance": 1.1, "against_ZBL": "all stop the atoms closer together"}}, {"energy_eV": 300, "distance_Å": {"r²SCAN": 1.016, "LDA": 1.012, "PBE0": 1.017, "ωB97M-V": 1.017, "Hartree–Fock": 1.026, "MP2": 1.018, "CCSD(T)": 1.02, "ZBL": 1.044, "Kr–C": 0.973, "Molière": 1.031}, "formulas'_errors_in_%_of_r²SCAN's_distance": {"ZBL": 2.7, "Kr–C": -4.3, "Molière": 1.4}, "of_the_methods_but_Hartree–Fock": {"spread_in_%_of_r²SCAN's_distance": 0.8, "against_ZBL": "all stop the atoms closer together"}}, {"energy_eV": 1000, "distance_Å": {"r²SCAN": 0.758, "LDA": 0.756, "PBE0": 0.758, "ωB97M-V": 0.758, "Hartree–Fock": 0.761, "ZBL": 0.784, "Kr–C": 0.738, "Molière": 0.798}, "formulas'_errors_in_%_of_r²SCAN's_distance": {"ZBL": 3.5, "Kr–C": -2.5, "Molière": 5.3}, "of_the_methods_but_Hartree–Fock": {"spread_in_%_of_r²SCAN's_distance": 0.3, "against_ZBL": "all stop the atoms closer together"}}, {"energy_eV": 3000, "distance_Å": {"r²SCAN": 0.558, "LDA": 0.557, "PBE0": 0.558, "ωB97M-V": 0.558, "Hartree–Fock": 0.559, "ZBL": 0.58, "Kr–C": 0.55, "Molière": 0.599}, "formulas'_errors_in_%_of_r²SCAN's_distance": {"ZBL": 4.0, "Kr–C": -1.5, "Molière": 7.3}, "of_the_methods_but_Hartree–Fock": {"spread_in_%_of_r²SCAN's_distance": 0.1, "against_ZBL": "all stop the atoms closer together"}}]}, "momentum_transfer_cross_section": {"about": "The classical scattering integral of 1 − cos θ over the impact area, at that energy in the centre-of-mass frame, by our own quadrature. A calculated curve counts only where it's positive, so the pair's attraction is left out. The nuclear stopping is the energy that the moving atom loses to one at rest, integrated over the impact area, and so is that area times half its loss in a head-on collision. It's for the elements' mean masses, and leaves out electronic stopping.", "values": [{"energy_eV": 100, "area_Å²": {"r²SCAN": 5.91, "LDA": 5.83, "PBE0": 5.92, "ωB97M-V": 5.93, "MP2": 5.91, "CCSD(T)": 5.96, "ZBL": 6.24, "Kr–C": 5.12, "Molière": 5.48}, "formulas'_errors_in_%_of_r²SCAN's_area": {"ZBL": 5.6, "Kr–C": -13.3, "Molière": -7.2}, "nuclear_stopping": {"Cs on W": {"energy_in_the_laboratory_eV": 172, "eV_Å²": {"r²SCAN": 496.0, "ZBL": 524.0}}, "W on Cs": {"energy_in_the_laboratory_eV": 238, "eV_Å²": {"r²SCAN": 686.0, "ZBL": 725.0}}}}, {"energy_eV": 300, "area_Å²": {"r²SCAN": 3.81, "LDA": 3.77, "PBE0": 3.81, "ωB97M-V": 3.82, "MP2": 3.82, "CCSD(T)": 3.84, "ZBL": 3.99, "Kr–C": 3.43, "Molière": 3.8}, "formulas'_errors_in_%_of_r²SCAN's_area": {"ZBL": 4.7, "Kr–C": -10.0, "Molière": -0.4}, "nuclear_stopping": {"Cs on W": {"energy_in_the_laboratory_eV": 517, "eV_Å²": {"r²SCAN": 959.0, "ZBL": 1000.0}}, "W on Cs": {"energy_in_the_laboratory_eV": 715, "eV_Å²": {"r²SCAN": 1330.0, "ZBL": 1390.0}}}}, {"energy_eV": 1000, "area_Å²": {"r²SCAN": 2.17, "LDA": 2.16, "PBE0": 2.17, "ωB97M-V": 2.17, "ZBL": 2.31, "Kr–C": 2.04, "Molière": 2.35}, "formulas'_errors_in_%_of_r²SCAN's_area": {"ZBL": 6.4, "Kr–C": -6.0, "Molière": 8.4}, "nuclear_stopping": {"Cs on W": {"energy_in_the_laboratory_eV": 1723, "eV_Å²": {"r²SCAN": 1820.0, "ZBL": 1940.0}}, "W on Cs": {"energy_in_the_laboratory_eV": 2383, "eV_Å²": {"r²SCAN": 2520.0, "ZBL": 2680.0}}}}, {"energy_eV": 3000, "area_Å²": {"r²SCAN": 1.22, "LDA": 1.22, "PBE0": 1.22, "ωB97M-V": 1.22, "ZBL": 1.31, "Kr–C": 1.17, "Molière": 1.39}, "formulas'_errors_in_%_of_r²SCAN's_area": {"ZBL": 7.5, "Kr–C": -3.9, "Molière": 13.8}, "nuclear_stopping": {"Cs on W": {"energy_in_the_laboratory_eV": 5169, "eV_Å²": {"r²SCAN": 3070.0, "ZBL": 3300.0}}, "W on Cs": {"energy_in_the_laboratory_eV": 7150, "eV_Å²": {"r²SCAN": 4240.0, "ZBL": 4560.0}}}}]}, "electronic_states": {"about": "In r²SCAN. The screening is the energy as a share of the bare nuclei's repulsion. The spin is the excess of electrons with one spin over those with the other, or 2S. Where S² is well over S(S + 1), the determinant mixes several spin states, and its spin needn't be the true ground state's. Other methods' spins are given where their lowest configuration's differs. A dipole is positive if the second atom's end is. The next configuration's energy is over the lowest's, and is given only where one that was run lies within 1 eV. It has to differ in its numbers of σ, π, δ or φ electrons, or of doubly filled orbitals.", "values": [{"distance_Å": 0.4, "screening": 0.0588, "electrons": "45 σ, 52 π, 24 δ, 8 φ", "spin": 1, "S²": 0.75, "highest_filled_level_eV": -2.75, "dipole_D": 0.41, "next_configuration_eV": 0.23, "starts_tried": 6}, {"distance_Å": 0.45, "screening": 0.0458, "electrons": "45 σ, 52 π, 24 δ, 8 φ", "spin": 1, "S²": 0.75, "highest_filled_level_eV": -5.26, "dipole_D": 3.18, "starts_tried": 12}, {"distance_Å": 0.5, "screening": 0.0364, "electrons": "45 σ, 52 π, 24 δ, 8 φ", "spin": 1, "S²": 0.75, "highest_filled_level_eV": -3.73, "dipole_D": 3.03, "next_configuration_eV": 0.75, "starts_tried": 10}, {"distance_Å": 0.6, "screening": 0.0241, "electrons": "46 σ, 52 π, 24 δ, 7 φ", "spin": 1, "S²": 0.75, "highest_filled_level_eV": -1.94, "dipole_D": -1.75, "starts_tried": 24}, {"distance_Å": 0.7, "screening": 0.0162, "electrons": "46 σ, 54 π, 24 δ, 5 φ", "spin": 3, "S²": 3.76, "highest_filled_level_eV": -3.42, "dipole_D": -5.81, "next_configuration_eV": 0.7, "starts_tried": 23}, {"distance_Å": 0.8, "screening": 0.011, "electrons": "46 σ, 55 π, 24 δ, 4 φ", "spin": 1, "S²": 0.76, "highest_filled_level_eV": -3.61, "dipole_D": -5.8, "starts_tried": 17}, {"distance_Å": 0.9, "screening": 0.00771, "electrons": "46 σ, 55 π, 24 δ, 4 φ", "spin": 1, "S²": 0.76, "highest_filled_level_eV": -4.0, "dipole_D": -5.41, "starts_tried": 12}, {"distance_Å": 1.0, "screening": 0.00549, "electrons": "46 σ, 55 π, 24 δ, 4 φ", "spin": 1, "S²": 0.76, "highest_filled_level_eV": -3.98, "dipole_D": -4.26, "starts_tried": 10}, {"distance_Å": 1.1, "screening": 0.00394, "electrons": "46 σ, 55 π, 24 δ, 4 φ", "spin": 1, "S²": 0.76, "highest_filled_level_eV": -3.96, "dipole_D": -2.92, "starts_tried": 13}, {"distance_Å": 1.2, "screening": 0.00286, "electrons": "47 σ, 54 π, 24 δ, 4 φ", "spin": 3, "S²": 3.76, "highest_filled_level_eV": -4.26, "dipole_D": -1.73, "spin_in_other_methods": {"ωB97M-V": 1}, "next_configuration_eV": 0.36, "starts_tried": 20}, {"distance_Å": 1.3, "screening": 0.00208, "electrons": "47 σ, 54 π, 24 δ, 4 φ", "spin": 3, "S²": 3.77, "highest_filled_level_eV": -4.44, "dipole_D": -1.07, "spin_in_other_methods": {"LDA": 1, "MP2": 1}, "next_configuration_eV": 0.1, "starts_tried": 20}, {"distance_Å": 1.4, "screening": 0.0015, "electrons": "48 σ, 54 π, 23 δ, 4 φ", "spin": 3, "S²": 3.76, "highest_filled_level_eV": -4.33, "dipole_D": -0.63, "next_configuration_eV": 0.68, "starts_tried": 18}, {"distance_Å": 1.5, "screening": 0.00108, "electrons": "48 σ, 54 π, 23 δ, 4 φ", "spin": 3, "S²": 3.76, "highest_filled_level_eV": -3.62, "dipole_D": -0.69, "next_configuration_eV": 0.6, "starts_tried": 23}, {"distance_Å": 1.6, "screening": 0.000775, "electrons": "48 σ, 54 π, 23 δ, 4 φ", "spin": 3, "S²": 3.77, "highest_filled_level_eV": -3.13, "dipole_D": -0.87, "spin_in_other_methods": {"Hartree–Fock": 5}, "next_configuration_eV": 0.21, "starts_tried": 22}, {"distance_Å": 1.8, "screening": 0.000391, "electrons": "48 σ, 55 π, 22 δ, 4 φ", "spin": 3, "S²": 3.78, "highest_filled_level_eV": -3.02, "dipole_D": -1.25, "spin_in_other_methods": {"Hartree–Fock": 5}, "next_configuration_eV": 0.3, "starts_tried": 20}, {"distance_Å": 2.0, "screening": 0.000188, "electrons": "49 σ, 54 π, 22 δ, 4 φ", "spin": 5, "S²": 8.78, "highest_filled_level_eV": -3.17, "dipole_D": -5.7, "spin_in_other_methods": {"LDA": 3}, "next_configuration_eV": 0.2, "starts_tried": 21}, {"distance_Å": 2.2, "screening": 8.01e-05, "electrons": "49 σ, 54 π, 22 δ, 4 φ", "spin": 5, "S²": 8.8, "highest_filled_level_eV": -3.51, "dipole_D": -6.04, "next_configuration_eV": 0.64, "starts_tried": 17}, {"distance_Å": 2.4, "screening": 2.33e-05, "electrons": "49 σ, 54 π, 22 δ, 4 φ", "spin": 5, "S²": 8.81, "highest_filled_level_eV": -3.22, "dipole_D": -6.57, "next_configuration_eV": 0.76, "starts_tried": 16}, {"distance_Å": 2.6, "screening": -1.04e-05, "electrons": "49 σ, 54 π, 22 δ, 4 φ", "spin": 5, "S²": 8.82, "highest_filled_level_eV": -3.09, "dipole_D": -7.17, "starts_tried": 17}, {"distance_Å": 2.8, "screening": -3.25e-05, "electrons": "49 σ, 54 π, 22 δ, 4 φ", "spin": 5, "S²": 8.83, "highest_filled_level_eV": -3.01, "dipole_D": -7.72, "starts_tried": 17}]}, "convergence_with_the_basis": [{"distance_Å": 0.6, "r²SCAN_eV": {"double_zeta": 2392.7, "triple_zeta": 2353.5, "quadruple_zeta": 2340.7}, "triple_over_quadruple_in_%": 0.5}, {"distance_Å": 1.0, "r²SCAN_eV": {"double_zeta": 330.0, "triple_zeta": 322.0, "quadruple_zeta": 319.1}, "triple_over_quadruple_in_%": 0.9}, {"distance_Å": 1.6, "r²SCAN_eV": {"double_zeta": 29.03, "triple_zeta": 28.37, "quadruple_zeta": 28.05}, "triple_over_quadruple_in_%": 1.2}, {"distance_Å": 2.2, "r²SCAN_eV": {"double_zeta": 2.273, "triple_zeta": 2.134, "quadruple_zeta": 2.099}, "triple_over_quadruple_in_%": 1.7}], "against_VASP": {"about": "How close VASP's PAW files can come. These are other runs than those above: r²SCAN without spin and with Fermi smearing of 0.3 eV, for the pair and its atoms, so that both codes treat spin and occupations alike. The values are free energies. VASP had its PBE-made files, a cubic box of 11 Å and the stated cutoff. Its error is against PySCF with all electrons, and includes those of its frozen cores, its overlapping spheres, its cutoff and its box, and that of PySCF's basis. The box's reached 3.5% in tests with Cs, at 3 eV. VASP's error is given as a percentage only where the all-electron repulsion is over 3 eV. A null is a run that didn't converge or finish, as VASP's may not where its spheres overlap far.", "values": [{"distance_Å": 1.1, "all_electrons_eV": 207.2, "VASP_eV": {"Cs_sv and W at 400 eV": 139.1, "Cs_sv and W_sv at 400 eV": 203.1, "Cs_sv_GW and W_sv_GW at 900 eV": 223.0}, "error_in_%": {"Cs_sv and W at 400 eV": -32.9, "Cs_sv and W_sv at 400 eV": -2.0, "Cs_sv_GW and W_sv_GW at 900 eV": 7.6}}, {"distance_Å": 1.2, "all_electrons_eV": 137.0, "VASP_eV": {"Cs_sv and W at 400 eV": 105.2, "Cs_sv and W_sv at 400 eV": 140.6, "Cs_sv_GW and W_sv_GW at 900 eV": 156.9}, "error_in_%": {"Cs_sv and W at 400 eV": -23.2, "Cs_sv and W_sv at 400 eV": 2.7, "Cs_sv_GW and W_sv_GW at 900 eV": 14.6}}, {"distance_Å": 1.3, "all_electrons_eV": 91.19, "VASP_eV": {"Cs_sv and W at 400 eV": 78.19, "Cs_sv and W_sv at 400 eV": 96.54, "Cs_sv_GW and W_sv_GW at 900 eV": 107.7}, "error_in_%": {"Cs_sv and W at 400 eV": -14.3, "Cs_sv and W_sv at 400 eV": 5.9, "Cs_sv_GW and W_sv_GW at 900 eV": 18.1}}, {"distance_Å": 1.4, "all_electrons_eV": 60.43, "VASP_eV": {"Cs_sv and W at 400 eV": 57.09, "Cs_sv and W_sv at 400 eV": 65.62, "Cs_sv_GW and W_sv_GW at 900 eV": 71.97}, "error_in_%": {"Cs_sv and W at 400 eV": -5.5, "Cs_sv and W_sv at 400 eV": 8.6, "Cs_sv_GW and W_sv_GW at 900 eV": 19.1}}, {"distance_Å": 1.5, "all_electrons_eV": 39.92, "VASP_eV": {"Cs_sv and W at 400 eV": 40.68, "Cs_sv and W_sv at 400 eV": 43.98, "Cs_sv_GW and W_sv_GW at 900 eV": 46.82}, "error_in_%": {"Cs_sv and W at 400 eV": 1.9, "Cs_sv and W_sv at 400 eV": 10.2, "Cs_sv_GW and W_sv_GW at 900 eV": 17.3}}, {"distance_Å": 1.6, "all_electrons_eV": 26.11, "VASP_eV": {"Cs_sv and W at 400 eV": 28.15, "Cs_sv and W_sv at 400 eV": 28.99, "Cs_sv_GW and W_sv_GW at 900 eV": 29.7}, "error_in_%": {"Cs_sv and W at 400 eV": 7.8, "Cs_sv and W_sv at 400 eV": 11.0, "Cs_sv_GW and W_sv_GW at 900 eV": 13.8}}, {"distance_Å": 1.8, "all_electrons_eV": 10.47, "VASP_eV": {"Cs_sv and W at 400 eV": 12.18, "Cs_sv and W_sv at 400 eV": 11.88, "Cs_sv_GW and W_sv_GW at 900 eV": 11.4}, "error_in_%": {"Cs_sv and W at 400 eV": 16.3, "Cs_sv and W_sv at 400 eV": 13.4, "Cs_sv_GW and W_sv_GW at 900 eV": 8.8}}, {"distance_Å": 2.0, "all_electrons_eV": 3.481, "VASP_eV": {"Cs_sv and W at 400 eV": 4.387, "Cs_sv and W_sv at 400 eV": 4.266, "Cs_sv_GW and W_sv_GW at 900 eV": 3.862}, "error_in_%": {"Cs_sv and W at 400 eV": 26.0, "Cs_sv and W_sv at 400 eV": 22.5, "Cs_sv_GW and W_sv_GW at 900 eV": 11.0}}, {"distance_Å": 2.2, "all_electrons_eV": 0.539, "VASP_eV": {"Cs_sv and W at 400 eV": 1.009, "Cs_sv and W_sv at 400 eV": 1.006, "Cs_sv_GW and W_sv_GW at 900 eV": 0.718}}, {"distance_Å": 2.4, "all_electrons_eV": -0.619, "VASP_eV": {"Cs_sv and W at 400 eV": -0.364, "Cs_sv and W_sv at 400 eV": -0.323, "Cs_sv_GW and W_sv_GW at 900 eV": -0.509}}]}, "notes_on_the_results": {"doubts": ["At 2.6, 2.8 Å a coupled-cluster amplitude is over 0.25, so one determinant describes the pair poorly, and MP2 and CCSD(T) are less sure there."]}, "run_times": ["a free atom's levels in PySCF, in r²SCAN and then Hartree–Fock, to choose its frozen core, 2 runs (1 atoms): 6 to 18 s each on 16 vCPUs (AMD EPYC).", "all-electron runs of a free atom in PySCF: a search of its configurations in r²SCAN, and then LDA, PBE0, ωB97M-V, Hartree–Fock, MP2 and CCSD(T), 2 runs (1 atoms): 43 to 366 s each on 16 vCPUs (AMD EPYC, Intel Xeon).", "all-electron runs of the pair at each distance in PySCF: a search of its configurations in r²SCAN, and then LDA, PBE0, ωB97M-V, Hartree–Fock, MP2 and CCSD(T) (2 atoms): 13,050 s on 32 vCPUs (AMD EPYC).", "a search of the pair's configurations, in all-electron Hartree–Fock in PySCF (2 atoms): 5,901 s on 32 vCPUs (Intel Xeon).", "all-electron runs of a free atom in PySCF, from each high-spin filling of its s and d orbitals: r²SCAN, LDA, PBE0, ωB97M-V, Hartree–Fock, MP2 and CCSD(T) (1 atoms): 236 s on 16 vCPUs (Intel Xeon).", "all-electron r²SCAN single points without spin in PySCF, of the pair and its atoms (2 atoms): 450 s on 16 vCPUs (Intel Xeon)."]}